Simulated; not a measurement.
{"material": "Re on CdZnTe₂(001)", "family": "semiconductors under one contact", "design": {"semiconductor": "CdZnTe2", "face": "(001)", "contact": "Re"}, "name": "Re on CdZnTe₂(001)", "semiconductor": "CdZnTe2", "semiconductor_face": "(001)", "contact": "Re", "contact_structure": "hcp", "contact_space_group": "P6_3/mmc", "spin": "none, so any magnetic order is left out", "terminating_element": null, "segregated_element": null, "method": "Periodic cells of alternating semiconductor and contact, each with two interfaces and its own orientation of the contact, which takes the strain. The learned potential PET-MAD chose each cell's endings and arrangement. Our DFT code then relaxed all but the semiconductor's middle in r²SCAN (PAW, 480 eV). A barrier joins r²SCAN's Fermi level to the bulk's HSE06 band edges through the electrostatic potential in that middle, with spin–orbit coupling in the valence edge. It and the interface energy are means of the cell's two interfaces. The interface energy is against the bulk semiconductor and the strained contact, whose strain energy is the learned potential's, at the chemical potentials given, which are in the middle of any range that is left free, and against the pure element for any added atoms. That with no reservoir has each cell at the potentials that favour it least, of those that the two crystals allow with the difference between the two mixed elements held as given. A relaxation has settled once its forces are under 0.12 eV/Å and the next step promises under 0.03 eV, or once they are under 0.35 eV/Å and two steps have gained under 0.03 eV.", "check_against_measurements": {"summary": "The calculated electron barriers were compared with 84 published values, for cleanly laid metals and a few silicides on 16 semiconductors, and their difference between two semiconductors under one contact was 0.42 eV off (root mean square), or 0.38 eV without two partly finished cases. Diamond, SiC, GaN and ZnO were then set aside, as their barriers had been 0.6 to 1.2 eV off in separate checks of changing the contact, and on the other eleven it was 0.30 eV off, against 0.58 eV for predicting none, with barriers that were 0.16 eV too low on average, and nearly 0.4 eV on ZnS, ZnTe and CdTe. The difference between two contacts on one III–V crystal was worse than predicting none, and so was that between two nitrides or other such compounds on Si or Ge. On Ge, counting a later comparison, six of the seven contacts that were calculated under 0.35 eV measure 0.49 to 0.60. The ordered alloys, InAs, GaSb, AlSb, AlP, BP, BAs, BeTe, CdSe, the polar faces of CdS, compound contacts on any of these but Si and Ge, hole barriers, interface energies and the effect of changing the face are unchecked.", "properties": {"electron barrier": {"bar": "missed, with an error in a change of 0.42 eV, against a bar of 0.40 and 1.50 for predicting no change, once two partly finished cases are counted", "least_change_taken_as_resolved": "0.45 eV"}}, "failed": {"a barrier's change between two contacts on one III–V crystal": "an error in a change of 0.22 eV, against a bar of 0.40 and 0.17 for predicting no change", "a barrier's change between two nitrides or other such compounds on Si or Ge": "an error in a change of 0.36 eV, against a bar of 0.40 and 0.26 for predicting no change"}}, "notes": ["every interface is clean and at 0 K; the search lets the outer 3 to 4 Å of each crystal mix, which for a reactive metal can take up most or all of the contact, as that may be only 11 Å thick", "the search is short and can miss the lowest arrangement, and the barriers have no image lowering or band bending", "the k-mesh is shifted to leave out the zone's centre, so states at a band's very edge aren't sampled; a negative barrier means that the Fermi level lies in the band, and its size is rough", "VASP supplied the band edges' small steps from the k-mesh to the true extrema, and the spin–orbit shift", "the two mixed elements' chemical potentials differ as the energies of formation of CdTe and ZnTe do, or as nearly as the contact allows", "CdZnTe₂ is an ordered crystal, which stands for the alloy with equal parts", "a parent compound's calculated gap is 0.2 to 0.4 eV too narrow, so this crystal's is probably narrower than the real alloy's"], "caution": "Some of these results are doubtful; see the notes after them.", "electron_barrier_eV": 0.92, "hole_barrier_eV": 0.56, "hse06_band_gap_eV": 1.48, "interface_energy_J_per_m2": 1.73, "interface_energy_with_no_reservoir_J_per_m2": 1.99, "values_are": "means over the cells", "cells_without_a_result": 0, "barrier_standard_error_eV": 0.15, "barrier_standard_error_is": "from these cells' scatter", "chemical_potentials_against_the_elements_eV": {"Cd": -0.56, "Zn": -0.56, "Te": -0.56, "Re": 0.0}, "cells": [{"contact_face": "(0001)", "contact_strains_percent": [2.4, -1.4], "area_angstrom2": 99.8, "formula": "Cd20Re90Te45Zn20", "electron_barrier_eV": 1.07, "hole_barrier_eV": 0.41, "interface_energy_J_per_m2": 1.62, "rough_electron_barriers_at_the_semiconductors_upper_and_lower_faces_from_the_field_in_its_middle_eV": [1.23, 0.91], "depth_of_the_deepest_atom_whose_bonding_differs_from_the_bulks_angstrom": 3.4, "k_mesh": [4, 4, 1], "largest_force_eV_per_angstrom": 0.028, "relaxation_settled": true, "thickest_mixed_layer_angstrom": 0.0, "contact_atoms": 90, "contact_atoms_over_3.6_angstrom_from_the_semiconductors": 60, "structure_from_the_learned_potential": {"lattice_angstrom": [[4.468, 8.936, 0.0], [-8.936, 4.468, 0.0], [-2.854, 1.596, 40.111]], "species": ["Re", "Re", "Re", "Re", "Re", "Re", "Re", "Re", "Re", "Re", "Re", "Re", "Re", "Re", "Re", "Re", "Re", "Re", "Re", "Re", "Re", "Re", "Re", "Re", "Re", "Re", "Re", "Re", "Re", "Re", "Te", "Te", "Te", "Te", "Te", "Cd", "Cd", "Cd", "Cd", "Cd", "Te", "Te", "Te", "Te", "Te", "Zn", "Zn", "Zn", "Zn", "Zn", "Te", "Te", "Te", "Te", "Te", "Cd", "Cd", "Cd", "Cd", "Cd", "Te", "Te", "Te", "Te", "Te", "Zn", "Zn", "Zn", "Zn", "Zn", "Te", "Te", "Te", "Te", "Te", "Cd", "Cd", "Cd", "Cd", "Cd", "Te", "Te", "Te", "Te", "Te", "Zn", "Zn", "Zn", "Zn", "Zn", "Te", "Te", "Te", "Te", "Te", "Cd", "Cd", "Cd", "Cd", "Cd", "Te", "Te", "Te", "Te", "Te", "Zn", "Zn", "Zn", "Te", "Zn", "Te", "Zn", "Te", "Te", "Te", "Re", "Re", "Re", "Re", "Re", "Re", "Re", "Re", "Re", "Re", "Re", "Re", "Re", "Re", "Re", "Re", "Re", "Re", "Re", "Re", "Re", "Re", "Re", "Re", "Re", "Re", "Re", "Re", "Re", "Re", "Re", "Re", "Re", "Re", "Re", "Re", "Re", "Re", "Re", "Re", "Re", "Re", "Re", "Re", "Re", "Re", "Re", "Re", "Re", "Re", "Re", "Re", "Re", "Re", "Re", "Re", "Re", "Re", "Re", "Re"], "cartesian_positions_angstrom": [[-5.416, 7.593, -16.701], [-2.16, 11.165, -16.708], [-4.813, 10.288, -16.694], [0.835, 2.238, -16.672], [-0.064, 9.372, -16.67], [-1.857, 1.323, -16.656], [1.421, 4.921, -16.65], [-2.718, 8.49, -16.646], [-3.926, 3.158, -16.643], [-0.643, 6.726, -16.624], [-3.35, 5.792, -16.628], [-1.25, 4.027, -16.628], [-6.004, 4.908, -16.623], [-4.235, 12.958, -16.611], [2.023, 7.596, -16.594], [-0.587, 10.898, -14.644], [-5.887, 9.102, -14.609], [-3.88, 7.315, -14.578], [-2.36, 2.85, -14.553], [-6.522, 6.429, -14.548], [-1.759, 5.526, -14.54], [-0.284, 1.068, -14.531], [0.333, 3.686, -14.524], [-3.255, 10.027, -14.524], [-7.114, 3.711, -14.51], [0.944, 6.406, -14.49], [3.596, 7.336, -14.48], [1.517, 9.116, -14.456], [-1.141, 8.236, -14.409], [-4.357, 4.633, -14.304], [-2.998, 8.422, -12.329], [-6.156, 4.952, -12.315], [1.744, 4.596, -12.304], [-2.537, 4.247, -12.251], [3.11, 8.918, -12.237], [-0.602, 6.678, -12.015], [-3.466, 11.353, -11.999], [0.413, 10.289, -12.037], [2.257, 6.774, -10.315], [-6.749, 6.918, -10.172], [-0.219, 11.11, -9.456], [-4.164, 11.179, -9.251], [-0.373, 2.255, -9.355], [-0.259, 6.722, -9.227], [-4.196, 6.694, -9.293], [-4.456, 4.434, -7.922], [-4.432, 8.843, -7.808], [0.016, 0.117, -7.837], [-0.024, 4.362, -7.817], [-0.013, 9.059, -7.866], [-6.702, 4.468, -6.376], [2.234, 4.468, -6.376], [2.234, 8.936, -6.376], [-2.234, 4.468, -6.376], [-2.234, 8.936, -6.376], [-2.234, 11.169, -4.653], [-6.702, 6.702, -4.653], [2.234, 6.702, -4.653], [-2.234, 2.234, -4.653], [-2.234, 6.702, -4.653], [0.0, 11.169, -2.929], [-4.468, 6.702, -2.929], [-4.468, 11.169, -2.929], [0.0, 2.234, -2.929], [0.0, 6.702, -2.929], [-4.468, 4.468, -1.464], [-4.468, 8.936, -1.464], [0.0, 0.0, -1.464], [0.0, 4.468, -1.464], [0.0, 8.936, -1.464], [-6.702, 4.468, 0.0], [2.234, 4.468, 0.0], [2.234, 8.936, 0.0], [-2.234, 4.468, 0.0], [-2.234, 8.936, 0.0], [-2.234, 11.169, 1.724], [-6.702, 6.702, 1.724], [2.234, 6.702, 1.724], [-2.234, 2.234, 1.724], [-2.234, 6.702, 1.724], [0.0, 11.169, 3.447], [-4.468, 6.702, 3.447], [-4.468, 11.169, 3.447], [0.0, 2.234, 3.447], [0.0, 6.702, 3.447], [-4.468, 4.468, 4.912], [-4.468, 8.936, 4.912], [0.0, 0.0, 4.912], [0.0, 4.468, 4.912], [0.0, 8.936, 4.912], [-6.702, 4.468, 6.376], [2.234, 4.468, 6.376], [2.234, 8.936, 6.376], [-2.234, 4.468, 6.376], [-2.234, 8.936, 6.376], [-2.194, 11.162, 8.103], [-6.706, 6.739, 8.163], [2.252, 6.703, 8.127], [-2.131, 2.206, 8.1], [-2.286, 6.721, 8.107], [-4.382, 2.305, 9.71], [-4.437, 11.472, 9.758], [-0.025, 6.424, 9.737], [-4.501, 6.496, 9.802], [0.016, 2.115, 10.122], [-0.135, 8.842, 10.37], [-4.546, 7.322, 12.273], [-4.575, 11.208, 12.3], [-2.351, 9.315, 12.296], [-8.417, 5.132, 12.33], [2.242, 4.583, 12.342], [-0.473, 3.299, 12.399], [-2.174, 5.414, 12.399], [1.875, 8.695, 12.46], [-5.43, 4.128, 12.43], [-4.114, 5.6, 14.362], [3.881, 8.31, 14.428], [-2.912, 10.957, 14.542], [0.682, 4.739, 14.576], [-0.832, 9.187, 14.556], [-6.174, 7.397, 14.576], [-2.014, 3.771, 14.598], [-6.856, 4.746, 14.592], [-5.591, 10.106, 14.617], [-3.456, 8.29, 14.618], [0.079, 2.023, 14.658], [1.834, 10.147, 14.678], [-4.686, 2.896, 14.653], [1.235, 7.396, 14.704], [-1.357, 6.493, 14.7], [-3.999, 9.8, 16.687], [-5.202, 4.458, 16.698], [2.245, 4.434, 16.707], [-3.439, 12.483, 16.696], [-2.553, 5.332, 16.722], [-4.603, 7.098, 16.693], [-1.349, 10.695, 16.705], [2.864, 7.132, 16.729], [-1.034, 0.853, 16.736], [-1.915, 8.028, 16.73], [-0.439, 3.557, 16.747], [0.749, 8.915, 16.763], [-7.272, 6.249, 16.754], [0.165, 6.213, 16.808], [-3.119, 2.681, 16.828], [-2.921, 10.984, 18.982], [-3.519, 8.295, 18.975], [-4.116, 5.62, 19.002], [-4.724, 2.945, 18.983], [3.946, 8.304, 19.015], [-5.592, 10.087, 18.966], [-6.175, 7.411, 18.987], [-6.787, 4.72, 18.96], [1.861, 10.087, 18.997], [1.265, 7.413, 18.996], [0.673, 4.716, 19.028], [0.06, 2.043, 18.976], [-0.835, 9.197, 19.008], [-1.441, 6.515, 18.981], [-2.015, 3.848, 19.008], [-4.007, 9.801, 21.179], [-4.601, 7.131, 21.22], [-5.206, 4.444, 21.213], [-1.333, 10.692, 21.199], [2.843, 7.111, 21.182], [2.263, 4.44, 21.211], [-7.283, 6.234, 21.169], [-3.4, 12.488, 21.206], [0.746, 8.921, 21.205], [0.15, 6.234, 21.185], [-0.438, 3.533, 21.204], [-1.036, 0.88, 21.215], [-1.931, 8.021, 21.207], [-2.526, 5.338, 21.197], [-3.125, 2.654, 21.192]]}, "structure_relaxed_in_r2scan": {"lattice_angstrom": [[4.468, 8.936, 0.0], [-8.936, 4.468, 0.0], [-2.881, 1.632, 40.206]], "species": ["Re", "Re", "Re", "Re", "Re", "Re", "Re", "Re", "Re", "Re", "Re", "Re", "Re", "Re", "Re", "Re", "Re", "Re", "Re", "Re", "Re", "Re", "Re", "Re", "Re", "Re", "Re", "Re", "Re", "Re", "Te", "Te", "Te", "Te", "Te", "Cd", "Cd", "Cd", "Cd", "Cd", "Te", "Te", "Te", "Te", "Te", "Zn", "Zn", "Zn", "Zn", "Zn", "Te", "Te", "Te", "Te", "Te", "Cd", "Cd", "Cd", "Cd", "Cd", "Te", "Te", "Te", "Te", "Te", "Zn", "Zn", "Zn", "Zn", "Zn", "Te", "Te", "Te", "Te", "Te", "Cd", "Cd", "Cd", "Cd", "Cd", "Te", "Te", "Te", "Te", "Te", "Zn", "Zn", "Zn", "Zn", "Zn", "Te", "Te", "Te", "Te", "Te", "Cd", "Cd", "Cd", "Cd", "Cd", "Te", "Te", "Te", "Te", "Te", "Zn", "Zn", "Zn", "Te", "Zn", "Te", "Zn", "Te", "Te", "Te", "Re", "Re", "Re", "Re", "Re", "Re", "Re", "Re", "Re", "Re", "Re", "Re", "Re", "Re", "Re", "Re", "Re", "Re", "Re", "Re", "Re", "Re", "Re", "Re", "Re", "Re", "Re", "Re", "Re", "Re", "Re", "Re", "Re", "Re", "Re", "Re", "Re", "Re", "Re", "Re", "Re", "Re", "Re", "Re", "Re", "Re", "Re", "Re", "Re", "Re", "Re", "Re", "Re", "Re", "Re", "Re", "Re", "Re", "Re", "Re"], "cartesian_positions_angstrom": [[-5.396, 7.588, -16.764], [-2.135, 11.15, -16.75], [-4.807, 10.253, -16.718], [0.847, 2.226, -16.729], [-0.047, 9.362, -16.682], [-1.84, 1.308, -16.688], [1.441, 4.904, -16.674], [-2.714, 8.464, -16.666], [-3.915, 3.132, -16.671], [-0.638, 6.702, -16.685], [-3.329, 5.771, -16.686], [-1.24, 3.998, -16.687], [-5.998, 4.899, -16.649], [-4.217, 12.942, -16.682], [2.038, 7.585, -16.668], [-0.534, 10.878, -14.683], [-5.883, 9.073, -14.638], [-3.89, 7.276, -14.638], [-2.322, 2.836, -14.591], [-6.512, 6.413, -14.626], [-1.738, 5.497, -14.611], [-0.249, 1.047, -14.61], [0.361, 3.688, -14.588], [-3.236, 10.049, -14.61], [-7.097, 3.678, -14.593], [0.945, 6.384, -14.575], [3.596, 7.309, -14.589], [1.536, 9.107, -14.517], [-1.097, 8.185, -14.53], [-4.355, 4.627, -14.4], [-2.942, 8.441, -12.404], [-6.188, 4.936, -12.36], [1.719, 4.647, -12.302], [-2.598, 4.287, -12.3], [3.138, 8.87, -12.293], [-0.568, 6.655, -12.082], [-3.484, 11.342, -12.05], [0.517, 10.273, -12.038], [2.256, 6.763, -10.182], [-6.771, 6.935, -10.164], [-0.255, 11.12, -9.481], [-4.144, 11.175, -9.253], [-0.392, 2.25, -9.357], [-0.293, 6.722, -9.234], [-4.209, 6.706, -9.33], [-4.457, 4.459, -7.927], [-4.437, 8.831, -7.806], [0.014, 0.13, -7.831], [-0.022, 4.352, -7.817], [-0.012, 9.07, -7.877], [-6.702, 4.468, -6.376], [2.234, 4.468, -6.376], [2.234, 8.936, -6.376], [-2.234, 4.468, -6.376], [-2.234, 8.936, -6.376], [-2.234, 11.169, -4.653], [-6.702, 6.702, -4.653], [2.234, 6.702, -4.653], [-2.234, 2.234, -4.653], [-2.234, 6.702, -4.653], [0.0, 11.169, -2.929], [-4.468, 6.702, -2.929], [-4.468, 11.169, -2.929], [0.0, 2.234, -2.929], [0.0, 6.702, -2.929], [-4.468, 4.468, -1.464], [-4.468, 8.936, -1.464], [0.0, 0.0, -1.464], [0.0, 4.468, -1.464], [0.0, 8.936, -1.464], [-6.702, 4.468, 0.0], [2.234, 4.468, 0.0], [2.234, 8.936, 0.0], [-2.234, 4.468, 0.0], [-2.234, 8.936, 0.0], [-2.234, 11.169, 1.724], [-6.702, 6.702, 1.724], [2.234, 6.702, 1.724], [-2.234, 2.234, 1.724], [-2.234, 6.702, 1.724], [0.0, 11.169, 3.447], [-4.468, 6.702, 3.447], [-4.468, 11.169, 3.447], [0.0, 2.234, 3.447], [0.0, 6.702, 3.447], [-4.468, 4.468, 4.912], [-4.468, 8.936, 4.912], [0.0, 0.0, 4.912], [0.0, 4.468, 4.912], [0.0, 8.936, 4.912], [-6.702, 4.468, 6.376], [2.234, 4.468, 6.376], [2.234, 8.936, 6.376], [-2.234, 4.468, 6.376], [-2.234, 8.936, 6.376], [-2.186, 11.168, 8.1], [-6.735, 6.73, 8.167], [2.239, 6.706, 8.11], [-2.141, 2.203, 8.097], [-2.266, 6.718, 8.088], [-4.378, 2.324, 9.727], [-4.441, 11.374, 9.761], [-0.024, 6.412, 9.74], [-4.495, 6.589, 9.784], [0.012, 2.085, 10.147], [-0.179, 8.843, 10.291], [-4.56, 7.293, 12.299], [-4.492, 11.234, 12.335], [-2.336, 9.314, 12.331], [-8.375, 5.069, 12.319], [2.224, 4.59, 12.372], [-0.421, 3.334, 12.407], [-2.204, 5.383, 12.413], [1.936, 8.718, 12.441], [-5.473, 4.226, 12.448], [-4.132, 5.626, 14.462], [3.879, 8.312, 14.454], [-2.937, 10.954, 14.621], [0.657, 4.76, 14.636], [-0.853, 9.18, 14.606], [-6.182, 7.4, 14.613], [-2.022, 3.762, 14.649], [-6.896, 4.746, 14.639], [-5.59, 10.111, 14.653], [-3.491, 8.307, 14.647], [0.086, 2.027, 14.673], [1.856, 10.164, 14.667], [-4.73, 2.886, 14.668], [1.227, 7.396, 14.684], [-1.356, 6.519, 14.678], [-4.01, 9.8, 16.728], [-5.204, 4.45, 16.684], [2.241, 4.445, 16.71], [-3.44, 12.487, 16.71], [-2.549, 5.337, 16.698], [-4.613, 7.106, 16.703], [-1.348, 10.695, 16.739], [2.855, 7.138, 16.734], [-1.037, 0.849, 16.716], [-1.937, 8.032, 16.737], [-0.443, 3.56, 16.742], [0.749, 8.922, 16.747], [-7.282, 6.246, 16.764], [0.144, 6.226, 16.799], [-3.135, 2.674, 16.809], [-2.926, 10.99, 19.043], [-3.527, 8.299, 19.051], [-4.116, 5.617, 19.054], [-4.715, 2.947, 19.03], [3.937, 8.308, 19.084], [-5.611, 10.094, 19.032], [-6.189, 7.414, 19.04], [-6.795, 4.72, 19.035], [1.842, 10.088, 19.047], [1.254, 7.413, 19.041], [0.66, 4.723, 19.075], [0.059, 2.049, 19.029], [-0.832, 9.197, 19.066], [-1.442, 6.519, 19.036], [-2.016, 3.842, 19.05], [-4.019, 9.816, 21.183], [-4.615, 7.144, 21.209], [-5.212, 4.459, 21.204], [-1.34, 10.713, 21.187], [2.838, 7.126, 21.195], [2.246, 4.456, 21.211], [-7.302, 6.244, 21.159], [-3.414, 12.498, 21.223], [0.745, 8.929, 21.205], [0.146, 6.251, 21.178], [-0.458, 3.553, 21.213], [-1.036, 0.891, 21.208], [-1.934, 8.024, 21.204], [-2.538, 5.358, 21.19], [-3.14, 2.669, 21.187]]}}, {"contact_face": "(10-10)", "contact_strains_percent": [0.1, -2.8], "area_angstrom2": 119.8, "formula": "Cd24Re120Te56Zn24", "electron_barrier_eV": 0.77, "hole_barrier_eV": 0.71, "interface_energy_J_per_m2": 1.84, "k_mesh": [4, 2, 1], "largest_force_eV_per_angstrom": 0.176, "relaxation_settled": true, "thickest_mixed_layer_angstrom": 0.0, "contact_atoms": 120, "contact_atoms_over_3.6_angstrom_from_the_semiconductors": 86, "structure_from_the_learned_potential": {"lattice_angstrom": [[8.936, 0.0, 0.0], [0.0, 13.403, 0.0], [-2.179, 1.231, 42.017]], "species": ["Re", "Re", "Re", "Re", "Re", "Re", "Re", "Re", "Re", "Re", "Re", "Re", "Re", "Re", "Re", "Re", "Re", "Re", "Re", "Re", "Re", "Re", "Re", "Re", "Re", "Re", "Re", "Re", "Re", "Re", "Re", "Re", "Re", "Re", "Re", "Re", "Re", "Re", "Re", "Re", "Te", "Te", "Te", "Te", "Te", "Te", "Cd", "Cd", "Cd", "Cd", "Cd", "Cd", "Te", "Te", "Te", "Te", "Te", "Te", "Zn", "Zn", "Zn", "Zn", "Zn", "Zn", "Te", "Te", "Te", "Te", "Te", "Te", "Cd", "Cd", "Cd", "Cd", "Cd", "Cd", "Te", "Te", "Te", "Te", "Te", "Te", "Zn", "Zn", "Zn", "Zn", "Zn", "Zn", "Te", "Te", "Te", "Te", "Te", "Te", "Cd", "Cd", "Cd", "Cd", "Cd", "Cd", "Te", "Te", "Te", "Te", "Te", "Te", "Zn", "Zn", "Zn", "Zn", "Zn", "Zn", "Te", "Te", "Te", "Te", "Te", "Te", "Cd", "Cd", "Cd", "Cd", "Cd", "Cd", "Te", "Te", "Te", "Te", "Te", "Te", "Zn", "Zn", "Zn", "Zn", "Zn", "Te", "Te", "Te", "Te", "Te", "Te", "Te", "Te", "Zn", "Re", "Re", "Re", "Re", "Re", "Re", "Re", "Re", "Re", "Re", "Re", "Re", "Re", "Re", "Re", "Re", "Re", "Re", "Re", "Re", "Re", "Re", "Re", "Re", "Re", "Re", "Re", "Re", "Re", "Re", "Re", "Re", "Re", "Re", "Re", "Re", "Re", "Re", "Re", "Re", "Re", "Re", "Re", "Re", "Re", "Re", "Re", "Re", "Re", "Re", "Re", "Re", "Re", "Re", "Re", "Re", "Re", "Re", "Re", "Re", "Re", "Re", "Re", "Re", "Re", "Re", "Re", "Re", "Re", "Re", "Re", "Re", "Re", "Re", "Re", "Re", "Re", "Re", "Re", "Re"], "cartesian_positions_angstrom": [[8.924, 12.501, -17.224], [4.456, 12.5, -17.224], [8.925, 9.816, -17.226], [4.457, 9.814, -17.226], [8.93, 7.139, -17.193], [4.462, 7.138, -17.194], [8.929, 1.775, -17.191], [4.461, 1.775, -17.191], [8.931, 4.457, -17.133], [4.462, 4.458, -17.134], [6.679, 11.158, -16.45], [2.211, 11.157, -16.451], [2.219, 0.434, -16.397], [6.686, 0.434, -16.396], [2.22, 8.478, -16.4], [6.687, 8.478, -16.399], [6.697, 5.8, -16.339], [6.697, 3.113, -16.338], [2.229, 5.799, -16.338], [2.229, 3.113, -16.338], [4.423, 11.161, -14.886], [8.892, 11.162, -14.886], [0.035, 0.438, -14.844], [4.503, 0.438, -14.844], [0.035, 8.481, -14.845], [4.503, 8.481, -14.845], [8.932, 5.832, -14.801], [4.462, 5.832, -14.802], [4.462, 3.088, -14.8], [8.932, 3.088, -14.799], [6.652, 9.876, -14.061], [2.184, 9.875, -14.062], [6.653, 12.439, -14.06], [2.186, 12.439, -14.061], [2.224, 1.739, -14.032], [6.692, 1.739, -14.031], [2.224, 7.175, -14.032], [6.692, 7.175, -14.031], [6.68, 4.456, -13.983], [2.212, 4.456, -13.972], [8.892, 4.463, -12.395], [4.438, 4.463, -12.395], [8.203, 8.671, -12.252], [3.734, 8.67, -12.251], [3.734, 0.242, -12.25], [8.203, 0.24, -12.25], [1.944, 11.159, -11.383], [6.41, 11.158, -11.383], [2.08, 2.386, -11.118], [2.091, 6.53, -11.106], [6.546, 2.374, -11.108], [6.558, 6.542, -11.097], [8.82, 11.168, -9.415], [4.352, 11.168, -9.415], [8.873, 2.28, -9.25], [4.4, 2.28, -9.249], [8.882, 6.656, -9.243], [4.409, 6.656, -9.242], [0.004, -0.049, -7.869], [8.946, 4.466, -7.777], [8.94, 8.986, -7.866], [4.471, 13.355, -7.869], [4.479, 4.466, -7.776], [4.472, 8.986, -7.866], [6.702, 0.0, -6.376], [6.702, 4.468, -6.376], [6.702, 8.936, -6.376], [2.234, 13.403, -6.376], [2.234, 4.468, -6.376], [2.234, 8.936, -6.376], [6.702, 11.169, -4.653], [6.702, 2.234, -4.653], [6.702, 6.702, -4.653], [2.234, 11.169, -4.653], [2.234, 2.234, -4.653], [2.234, 6.702, -4.653], [0.0, 11.169, -2.929], [8.936, 2.234, -2.929], [0.0, 6.702, -2.929], [4.468, 11.169, -2.929], [4.468, 2.234, -2.929], [4.468, 6.702, -2.929], [0.0, 0.0, -1.464], [8.936, 4.468, -1.464], [8.936, 8.936, -1.464], [4.468, 13.403, -1.464], [4.468, 4.468, -1.464], [4.468, 8.936, -1.464], [6.702, 0.0, 0.0], [6.702, 4.468, 0.0], [6.702, 8.936, 0.0], [2.234, 13.403, 0.0], [2.234, 4.468, 0.0], [2.234, 8.936, 0.0], [6.702, 11.169, 1.724], [6.702, 2.234, 1.724], [6.702, 6.702, 1.724], [2.234, 11.169, 1.724], [2.234, 2.234, 1.724], [2.234, 6.702, 1.724], [0.0, 11.169, 3.447], [8.936, 2.234, 3.447], [0.0, 6.702, 3.447], [4.468, 11.169, 3.447], [4.468, 2.234, 3.447], [4.468, 6.702, 3.447], [0.0, 0.0, 4.912], [8.936, 4.468, 4.912], [8.936, 8.936, 4.912], [4.468, 13.403, 4.912], [4.468, 4.468, 4.912], [4.468, 8.936, 4.912], [6.702, 0.0, 6.376], [6.702, 4.468, 6.376], [6.702, 8.936, 6.376], [2.234, 13.403, 6.376], [2.234, 4.468, 6.376], [2.234, 8.936, 6.376], [6.552, 11.173, 8.073], [6.668, 2.225, 8.132], [6.687, 6.702, 8.095], [2.42, 11.159, 8.064], [2.365, 2.249, 8.112], [2.161, 6.704, 8.085], [0.018, 11.119, 9.61], [4.504, 2.169, 9.877], [4.484, 11.304, 9.928], [4.408, 6.714, 9.815], [0.066, 2.137, 9.863], [8.893, 6.686, 9.929], [4.12, 9.024, 11.106], [0.524, 13.227, 11.065], [4.482, 4.406, 11.196], [8.653, 9.039, 11.186], [0.034, 4.372, 11.333], [1.826, 9.442, 12.776], [6.786, 4.587, 12.819], [2.636, 12.999, 12.808], [6.521, 9.21, 12.81], [2.203, 4.11, 12.826], [8.048, 12.557, 13.369], [5.275, 1.612, 13.435], [3.934, 6.938, 13.547], [4.572, 11.205, 13.551], [2.313, 11.06, 14.951], [6.686, 10.998, 15.038], [6.748, 3.056, 15.132], [2.29, 5.625, 15.154], [2.261, 8.335, 15.18], [6.756, 5.704, 15.242], [2.196, 2.999, 15.247], [6.707, 0.369, 15.251], [6.862, 8.355, 15.304], [2.201, 0.353, 15.296], [0.042, 12.393, 15.919], [0.062, 7.012, 15.986], [4.416, 1.688, 16.002], [4.467, 9.698, 15.984], [0.079, 9.7, 15.978], [0.023, 4.372, 16.018], [0.028, 1.706, 16.011], [4.511, 12.412, 16.005], [4.512, 4.35, 16.054], [4.6, 7.046, 16.089], [2.233, 12.382, 17.514], [2.291, 9.712, 17.522], [6.729, 9.711, 17.534], [6.757, 12.377, 17.52], [2.273, 4.347, 17.57], [6.735, 4.356, 17.571], [2.302, 7.022, 17.572], [6.699, 1.677, 17.57], [6.753, 7.029, 17.658], [2.276, 1.669, 17.652], [4.505, 11.055, 18.329], [0.068, 8.373, 18.36], [0.015, 0.318, 18.349], [0.032, 11.04, 18.337], [4.501, 0.319, 18.37], [0.059, 5.687, 18.394], [0.014, 3.006, 18.388], [4.51, 3.012, 18.4], [4.502, 5.682, 18.416], [4.506, 8.385, 18.404], [6.75, 5.685, 20.017], [2.272, 5.692, 20.0], [6.754, 8.377, 19.997], [2.27, 8.369, 19.977], [6.736, 11.051, 19.955], [2.276, 11.045, 19.951], [6.735, 0.327, 19.964], [2.263, 0.318, 19.979], [6.739, 3.011, 19.993], [2.264, 3.016, 20.003], [0.041, 7.029, 20.809], [4.515, 7.03, 20.817], [0.044, 9.712, 20.781], [4.506, 9.713, 20.792], [0.035, 12.382, 20.766], [4.503, 12.383, 20.779], [0.038, 1.665, 20.791], [4.5, 1.664, 20.796], [0.041, 4.349, 20.823], [4.507, 4.348, 20.826], [6.746, 7.024, 22.418], [2.279, 7.025, 22.412], [6.743, 9.706, 22.384], [2.274, 9.703, 22.38], [6.74, 12.39, 22.368], [2.27, 12.387, 22.371], [6.739, 1.674, 22.388], [2.271, 1.674, 22.393], [6.743, 4.354, 22.419], [2.276, 4.358, 22.419], [0.044, 8.367, 23.213], [4.511, 8.367, 23.216], [0.038, 11.046, 23.184], [4.507, 11.046, 23.186], [0.037, 0.325, 23.188], [4.506, 0.326, 23.191], [0.041, 3.007, 23.217], [4.51, 3.007, 23.218], [0.045, 5.689, 23.25], [4.512, 5.689, 23.252]]}, "structure_relaxed_in_r2scan": {"lattice_angstrom": [[8.936, 0.0, 0.0], [0.0, 13.403, 0.0], [-2.159, 1.227, 42.139]], "species": ["Re", "Re", "Re", "Re", "Re", "Re", "Re", "Re", "Re", "Re", "Re", "Re", "Re", "Re", "Re", "Re", "Re", "Re", "Re", "Re", "Re", "Re", "Re", "Re", "Re", "Re", "Re", "Re", "Re", "Re", "Re", "Re", "Re", "Re", "Re", "Re", "Re", "Re", "Re", "Re", "Te", "Te", "Te", "Te", "Te", "Te", "Cd", "Cd", "Cd", "Cd", "Cd", "Cd", "Te", "Te", "Te", "Te", "Te", "Te", "Zn", "Zn", "Zn", "Zn", "Zn", "Zn", "Te", "Te", "Te", "Te", "Te", "Te", "Cd", "Cd", "Cd", "Cd", "Cd", "Cd", "Te", "Te", "Te", "Te", "Te", "Te", "Zn", "Zn", "Zn", "Zn", "Zn", "Zn", "Te", "Te", "Te", "Te", "Te", "Te", "Cd", "Cd", "Cd", "Cd", "Cd", "Cd", "Te", "Te", "Te", "Te", "Te", "Te", "Zn", "Zn", "Zn", "Zn", "Zn", "Zn", "Te", "Te", "Te", "Te", "Te", "Te", "Cd", "Cd", "Cd", "Cd", "Cd", "Cd", "Te", "Te", "Te", "Te", "Te", "Te", "Zn", "Zn", "Zn", "Zn", "Zn", "Te", "Te", "Te", "Te", "Te", "Te", "Te", "Te", "Zn", "Re", "Re", "Re", "Re", "Re", "Re", "Re", "Re", "Re", "Re", "Re", "Re", "Re", "Re", "Re", "Re", "Re", "Re", "Re", "Re", "Re", "Re", "Re", "Re", "Re", "Re", "Re", "Re", "Re", "Re", "Re", "Re", "Re", "Re", "Re", "Re", "Re", "Re", "Re", "Re", "Re", "Re", "Re", "Re", "Re", "Re", "Re", "Re", "Re", "Re", "Re", "Re", "Re", "Re", "Re", "Re", "Re", "Re", "Re", "Re", "Re", "Re", "Re", "Re", "Re", "Re", "Re", "Re", "Re", "Re", "Re", "Re", "Re", "Re", "Re", "Re", "Re", "Re", "Re", "Re"], "cartesian_positions_angstrom": [[8.898, 12.5, -17.292], [4.418, 12.499, -17.292], [8.891, 9.808, -17.285], [4.434, 9.806, -17.288], [8.906, 7.121, -17.288], [4.432, 7.119, -17.29], [8.899, 1.784, -17.285], [4.43, 1.787, -17.284], [8.878, 4.452, -17.223], [4.418, 4.454, -17.225], [6.642, 11.155, -16.468], [2.18, 11.155, -16.472], [2.191, 0.436, -16.439], [6.652, 0.432, -16.444], [2.193, 8.471, -16.438], [6.656, 8.471, -16.438], [6.645, 5.797, -16.376], [6.64, 3.109, -16.377], [2.169, 5.797, -16.378], [2.171, 3.111, -16.382], [4.415, 11.155, -14.947], [8.881, 11.155, -14.947], [0.007, 0.447, -14.915], [4.479, 0.445, -14.908], [0.01, 8.458, -14.91], [4.479, 8.461, -14.909], [8.886, 5.811, -14.874], [4.418, 5.813, -14.877], [4.415, 3.095, -14.872], [8.888, 3.095, -14.87], [6.631, 9.853, -14.096], [2.162, 9.856, -14.1], [6.636, 12.453, -14.101], [2.162, 12.455, -14.102], [2.181, 1.744, -14.041], [6.651, 1.742, -14.04], [2.188, 7.163, -14.038], [6.654, 7.161, -14.036], [6.639, 4.448, -14.032], [2.176, 4.451, -14.038], [8.851, 4.476, -12.434], [4.378, 4.481, -12.432], [8.262, 8.687, -12.292], [3.793, 8.693, -12.293], [3.781, 0.233, -12.292], [8.258, 0.231, -12.295], [1.963, 11.16, -11.417], [6.433, 11.161, -11.416], [2.11, 2.435, -11.142], [2.102, 6.508, -11.132], [6.572, 2.438, -11.155], [6.573, 6.503, -11.13], [8.82, 11.166, -9.418], [4.352, 11.168, -9.418], [8.884, 2.275, -9.263], [4.422, 2.277, -9.261], [8.883, 6.658, -9.249], [4.415, 6.662, -9.251], [0.006, -0.046, -7.869], [8.946, 4.462, -7.788], [8.941, 8.982, -7.865], [4.474, 13.358, -7.869], [4.478, 4.466, -7.789], [4.474, 8.985, -7.865], [6.702, 0.0, -6.376], [6.702, 4.468, -6.376], [6.702, 8.936, -6.376], [2.234, 13.403, -6.376], [2.234, 4.468, -6.376], [2.234, 8.936, -6.376], [6.702, 11.169, -4.653], [6.702, 2.234, -4.653], [6.702, 6.702, -4.653], [2.234, 11.169, -4.653], [2.234, 2.234, -4.653], [2.234, 6.702, -4.653], [0.0, 11.169, -2.929], [8.936, 2.234, -2.929], [0.0, 6.702, -2.929], [4.468, 11.169, -2.929], [4.468, 2.234, -2.929], [4.468, 6.702, -2.929], [0.0, 0.0, -1.464], [8.936, 4.468, -1.464], [8.936, 8.936, -1.464], [4.468, 13.403, -1.464], [4.468, 4.468, -1.464], [4.468, 8.936, -1.464], [6.702, 0.0, 0.0], [6.702, 4.468, 0.0], [6.702, 8.936, 0.0], [2.234, 13.403, 0.0], [2.234, 4.468, 0.0], [2.234, 8.936, 0.0], [6.702, 11.169, 1.724], [6.702, 2.234, 1.724], [6.702, 6.702, 1.724], [2.234, 11.169, 1.724], [2.234, 2.234, 1.724], [2.234, 6.702, 1.724], [0.0, 11.169, 3.447], [8.936, 2.234, 3.447], [0.0, 6.702, 3.447], [4.468, 11.169, 3.447], [4.468, 2.234, 3.447], [4.468, 6.702, 3.447], [0.0, 0.0, 4.912], [8.936, 4.468, 4.912], [8.936, 8.936, 4.912], [4.468, 13.403, 4.912], [4.468, 4.468, 4.912], [4.468, 8.936, 4.912], [6.702, 0.0, 6.376], [6.702, 4.468, 6.376], [6.702, 8.936, 6.376], [2.234, 13.403, 6.376], [2.234, 4.468, 6.376], [2.234, 8.936, 6.376], [6.576, 11.166, 8.052], [6.641, 2.227, 8.12], [6.677, 6.704, 8.106], [2.415, 11.161, 8.057], [2.338, 2.248, 8.116], [2.178, 6.704, 8.093], [0.026, 11.154, 9.601], [4.492, 2.184, 9.871], [4.504, 11.348, 9.87], [4.412, 6.747, 9.84], [0.037, 2.145, 9.852], [8.9, 6.712, 9.909], [4.156, 9.093, 11.091], [0.525, 13.254, 11.076], [4.495, 4.416, 11.214], [8.718, 9.07, 11.188], [0.045, 4.392, 11.309], [1.911, 9.439, 12.767], [6.815, 4.575, 12.817], [2.682, 12.978, 12.75], [6.543, 9.272, 12.772], [2.2, 4.106, 12.81], [8.137, 12.573, 13.433], [5.236, 1.615, 13.481], [4.0, 6.891, 13.605], [4.59, 11.204, 13.574], [2.358, 11.023, 15.059], [6.668, 11.008, 15.145], [6.79, 3.039, 15.215], [2.289, 5.626, 15.21], [2.23, 8.301, 15.216], [6.663, 5.711, 15.259], [2.161, 2.975, 15.264], [6.688, 0.343, 15.272], [6.876, 8.334, 15.288], [2.195, 0.353, 15.253], [0.048, 12.355, 15.993], [0.057, 6.996, 16.041], [4.404, 1.684, 16.055], [4.471, 9.689, 16.027], [0.07, 9.683, 16.026], [0.021, 4.357, 16.06], [-0.003, 1.676, 16.084], [4.512, 12.397, 16.054], [4.476, 4.34, 16.098], [4.586, 7.059, 16.154], [2.23, 12.375, 17.509], [2.285, 9.7, 17.52], [6.746, 9.7, 17.534], [6.751, 12.368, 17.564], [2.237, 4.332, 17.578], [6.744, 4.356, 17.566], [2.296, 7.014, 17.636], [6.671, 1.668, 17.604], [6.74, 7.03, 17.702], [2.279, 1.656, 17.688], [4.511, 11.046, 18.38], [0.061, 8.364, 18.407], [0.012, 0.299, 18.422], [0.028, 11.031, 18.43], [4.493, 0.309, 18.433], [0.053, 5.677, 18.464], [-0.004, 2.988, 18.426], [4.493, 3.007, 18.448], [4.493, 5.674, 18.461], [4.5, 8.38, 18.477], [6.724, 5.676, 20.033], [2.29, 5.683, 20.028], [6.768, 8.37, 20.025], [2.245, 8.363, 20.012], [6.712, 11.04, 19.982], [2.296, 11.041, 19.97], [6.738, 0.318, 20.004], [2.235, 0.308, 20.011], [6.73, 3.001, 20.009], [2.237, 3.003, 20.018], [0.022, 7.021, 20.869], [4.516, 7.028, 20.878], [0.054, 9.706, 20.84], [4.496, 9.707, 20.846], [0.018, 12.37, 20.847], [4.489, 12.381, 20.847], [0.044, 1.658, 20.848], [4.488, 1.656, 20.849], [0.028, 4.338, 20.866], [4.495, 4.335, 20.869], [6.737, 7.012, 22.462], [2.282, 7.016, 22.459], [6.737, 9.704, 22.436], [2.269, 9.706, 22.433], [6.748, 12.38, 22.43], [2.252, 12.379, 22.432], [6.701, 1.661, 22.437], [2.288, 1.658, 22.436], [6.754, 4.35, 22.463], [2.246, 4.344, 22.461], [0.029, 8.359, 23.284], [4.496, 8.361, 23.289], [0.021, 11.034, 23.279], [4.5, 11.037, 23.271], [0.021, 0.328, 23.27], [4.493, 0.317, 23.276], [0.018, 2.996, 23.287], [4.5, 3.006, 23.287], [0.035, 5.682, 23.326], [4.484, 5.676, 23.326]]}}], "notes_on_the_results": {"notes": ["in cells 1 and 2 the two interfaces together are rich in the semiconductor's anions, as the search could choose among a face's endings and add atoms; a real contact with fewer to draw on could have another barrier", "the search could add or remove atoms at the chemical potentials given, as if from a reservoir, and the interface energy includes what that gained; had the two crystals been their only source, with pure elements left over or the alloy's proportions shifted, the same cells would give 1.99 J/m², or less if those elements reacted in turn", "along (001) this ordered alloy is a stack of pure planes, and the search tried only three of each face's four endings, so which parent compound's layer meets the contact, and a surplus of up to a plane, may come from that limit or from only a slight preference"]}, "run_times": ["structure search with the learned potential PET-MAD, 3 runs (175 to 238 atoms): 838 to 1,100 s each on 16 vCPUs (AMD EPYC, Intel Xeon).", "r²SCAN relaxation in our DFT code, 2 runs (175 to 224 atoms): 341 to 682 s each on 60 vCPUs (AMD EPYC).", "r²SCAN single point in our DFT code (175 atoms): 796 s on 60 vCPUs (AMD EPYC).", "r²SCAN single point in our DFT code (224 atoms): 316 s on 60 vCPUs (AMD EPYC)."]}